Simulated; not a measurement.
{"formula": "Zr3N4", "space_group": "I-43d", "property": "band gap", "method": {"name": "HSE06, without phonons or spin–orbit coupling, but for the values that name the coupling", "program": "dft", "known_error": "In our tests on 150 semiconductors to which it gave 1 to 4 eV, HSE06 missed the measured gap by 0.3 eV on average, and was up to about 1 eV too narrow in ionic ones."}, "notes": ["The remaining notes are on the crystal's structure and ground state.", "The measured crystal that matches it was made under high pressure, and may be only metastable at normal pressure.", "A real form can lie above another if it is made at high pressure or temperature. DFT can also misrank two forms, as r²SCAN puts rutile above anatase, and hcp Co above bcc."], "caution": "The crystal's structure or ground state is in some doubt; see the notes after the results.", "structure": {"cell": {"a": 6.777}, "sites": [["Zr", "12a", 0.375, 0, 0.25], ["N", "16c", 0.0645, 0.0645, 0.0645]], "relaxed_in": "r²SCAN", "starting_structure": "a measured one from the Crystallography Open Database"}, "values": {"band_gap_eV": 1.56, "gap_type": "direct", "valence_top_at": "Γ", "conduction_bottom_at": "Γ", "least_direct_gap_eV": 1.56, "band_gap_with_spin_orbit_eV": 1.53}, "measured": ["Measured: band gap 1.6 eV (cubic Th3P4 type, direct; spectroscopy combined with theory, soft X-ray spectroscopy).", "Measured: band gap 1.6 eV (cubic (c-Zr3N4))."], "ground_state": {"method": "r²SCAN", "program": "dft", "energy_above_hull_meV_per_atom": 61, "band_gap_eV": 1.01, "magnetic_order": "none"}, "notes_on_the_results": {"notes": ["The gap with spin–orbit coupling is HSE06's, less the 0.03 eV that the coupling takes from the gap in r²SCAN on this structure.", "The remaining notes are on the crystal's structure and ground state.", "The crystal lies 61 meV per atom above another structure of this formula, one from the Materials Project in space group Pnma."]}, "run_times": {"this_property": ["HSE06 single point with band energies (14 atoms, 5×5×5 k-mesh, bands at 1 k-point): 48 s on 16 vCPUs (AMD EPYC).", "r²SCAN+SOC single point with band energies (14 atoms, 4×4×4 k-mesh, with a search for the band edges): 38 s on 16 vCPUs (Intel Xeon).", "Together these used 23 vCPU-minutes.", "Of these, the runs added for a study of the band edges with spin–orbit coupling used 10 vCPU-minutes."]}}